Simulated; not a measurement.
{"property": "core-level binding energies and their shifts (XPS)", "molecule": "SiH3Me", "molecule_name": "methylsilane", "structure_from": "One conformer of a single free molecule, which r²SCAN+rVV10 in our DFT code relaxed from the learned potential OrbMol's. Some such vapours are largely dimers, and some of these compounds may never have been made.", "series": ["Core levels of the methylsilanes, as free molecules, changing the number of methyl groups"], "definition": "A binding energy is the energy that takes one electron out of that atom's core shell, with the other electrons relaxed and the nuclei held, as in the main line of an X-ray photoelectron spectrum (XPS). It counts from the vacuum level. A shift is this line less the other, so that a positive one is a higher binding energy. Its initial-state part is the change in the depth of the shell's Kohn–Sham level without a hole, and its final-state part is the rest, which is negative where the hole is better screened. Satellites, multiplets and vibrations are left out.", "method": "Plane-wave PAW DFT in VASP 6.6.1, in r²SCAN, HSE06, RPBE and PBEsol, all on that one structure, with a cutoff of 450 eV, real-space projectors, Gaussian smearing of 0.05 eV and a cube 14 Å wide, with the Coulomb kernel cut off. The PAW files are Si_GW, H and C. Each energy is the difference of two self-consistent total energies, with and without the hole (ΔSCF). The hole is spherical and has no spin, and the rest of the core is frozen. The runs have no spin. The electron leaves the molecule. With a hole the bands' fillings are held, with few or no empty bands, so VASP's warnings of too few bands and of their order are expected. The energy is minimised until a step gains under 3 meV, or for at most 40 steps (twice, if those still gain over 30), in PBEsol from the ground state's orbitals, and then in each other functional from the last one's. That aims at the state which grows out of the ground state, though where the hole pulls an empty level down, electrons can drift into it. Charges are Bader's, from critic2, and count the hole's own. They're only a rough guide to a shift, since a hole makes its atom's basin swell, and the border between two atoms of one element moves easily.", "scale": "The calculation gives only differences, so each functional is made to match one measured line of each element, which no shift depends on: Si 2p3/2 at 107.1 eV in SiH4 gas (our estimate from the 107.3 eV that Ozaki et al., 2016 give for Si 2p, which we take for the doublet's centre); C 1s at 290.84 eV in CH4 gas (as given by Wang and Chong, 2025).", "known_errors": "Our lab check was on free molecules. r²SCAN missed 90 measured shifts between two gases or two atoms of one by 0.14 eV on average, or 7% of their mean size (HSE06 by 0.16 eV, RPBE by 0.21 eV and PBEsol by 0.17 eV), and by 0.8 at most, and had the right sign in 86 of the 86 of 0.2 eV or more. That met our own marks. On the molecules by which we chose the PAW files, r²SCAN's shifts differed on average from those of all-electron PySCF, whose whole core relaxes, by 0.18 eV for Si (7%; 6 molecules; 0.11 eV in the final-state part alone) and 0.05 eV for C (1%; 10 molecules; 0.03 eV in the final-state part alone). A line also depends on its structure: bonds 0.02 Å shorter moved one molecule's Hf 4f by 0.22 eV.", "second_code": "PySCF repeated the shifts on the same structures, also with a spherical hole that has no spin, but always in the line's own shell, and with the whole core relaxed. Its r²SCAN has all electrons, scalar relativity (X2C), and Dyall's triple-zeta basis, with its core functions on the hole's atom. That missed 84 of our check's measured shifts by 0.14 eV on average, or 7%, where VASP's r²SCAN missed them by 0.13. Its CCSD(T) correlates the valence of a Hartree–Fock state, in which our own script holds the hole as a fixed potential. It has no relativity, and def2-TZVP, which is uncontracted on the hole's atom. That missed 59 of our check's measured shifts by 0.07 eV on average, or 3%, where VASP's r²SCAN missed them by 0.10.", "lines": [{"line": "Si 2p3/2", "atom": "Si1", "which_is": "Si bonded to 3 H and C", "atoms_like_it_with_itself": 1, "bond_lengths_ang": {"H": [1.48, 1.48, 1.48], "C": [1.87]}, "binding_energy_eV": {"r²SCAN": 106.65, "HSE06": 106.66, "RPBE": 106.63, "PBEsol": 106.66}, "shifts": [{"from": "free SiH4's Si bonded to 4 H", "eV": {"r²SCAN": -0.45, "HSE06": -0.44, "RPBE": -0.47, "PBEsol": -0.44}, "initial-state_part_in_r²SCAN_eV": -0.25, "final-state_part_in_r²SCAN_eV": -0.2}], "that_shift_in_PySCF": {"eV": {"r²SCAN": -0.47, "CCSD(T)": -0.43}}, "in_r²SCAN": {"bader_charge_without_and_with_the_hole_e": [2.65, 1.74]}}, {"line": "C 1s", "atom": "C2", "which_is": "C bonded to 3 H and Si", "atoms_like_it_with_itself": 1, "bond_lengths_ang": {"H": [1.09, 1.09, 1.09], "Si": [1.87]}, "binding_energy_eV": {"r²SCAN": 290.42, "HSE06": 290.43, "RPBE": 290.41, "PBEsol": 290.49}, "shifts": [{"from": "free CH4's C bonded to 4 H", "eV": {"r²SCAN": -0.42, "HSE06": -0.41, "RPBE": -0.43, "PBEsol": -0.35}, "initial-state_part_in_r²SCAN_eV": 0.26, "final-state_part_in_r²SCAN_eV": -0.68}], "that_shift_in_PySCF": {"eV": {"r²SCAN": -0.43, "CCSD(T)": -0.49}}, "in_r²SCAN": {"bader_charge_without_and_with_the_hole_e": [-0.76, -1.38]}}], "agreement_of_the_functionals": {"shifts_whose_sign_they_agree_on": 2, "shifts_whose_sign_they_disagree_on": 0, "their_mean_span": "0.05 eV, or 13% of the shifts' mean size"}, "structure": {"about": "In Å. The atoms with lines are numbered.", "atoms": ["Si1 0.00 0.00 0.00", "C2 -0.28 1.83 0.25", "H -1.28 -0.70 -0.28", "H 0.61 -0.61 1.21", "H 0.91 -0.24 -1.15", "H -0.95 2.01 1.10", "H 0.66 2.34 0.46", "H -0.73 2.28 -0.63"]}, "run_times": ["a molecule's ground state and core hole in PySCF, in r²SCAN, 2 runs (8 atoms): 52 to 55 s each on 16 vCPUs (AMD EPYC, Intel Xeon).", "a molecule's ground state and core hole in PySCF, in CCSD(T), 2 runs (8 atoms): 22 to 24 s each on 16 vCPUs (AMD EPYC, Intel Xeon)."]}